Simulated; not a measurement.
{"series": "Decomposition of Nb(L)3 in the gas", "what_changes": "the ligand L", "about": "These values are gathered from the members' own records, and the series may have further members that aren't given here. A pair of members is compared in the methods that have both. The methods disagree on it if two put it in opposite orders, each by more than any stated margin, and it's otherwise too close to tell if one is within that margin. Signs are counted likewise. A percentage is null where the mean size is within the margin. Agreement between methods doesn't show that they're right.", "quantities": [{"quantity": "log10 of the forward rate per second of the first step of decomposition, or of a ceiling on it, at 300 °C", "methods_and_checks": ["Single points in Gaussian bases in the DFT code, on PBE0-D3(BJ) structures, for the single steps that a search with the learned potential OrbMol-v2 found likeliest. Saddles have transition-state theory's rates, and bonds that break without one a ceiling, from rejoining at every collision. The rates are for 10 Pa of the vapour in 100 Pa of N2, and are forward ones alone, so less is lost where the products rejoin. Surfaces, chains and routes of several steps aren't counted, and can be far faster. Against 5 measured rates of silanes' and aluminium alkyls' eliminations at high pressure, the rates were off by a mean factor of 18.1 in ωB97M-V, 19.8 in PBE0-D3(BJ) and 86.0 in r²SCAN-D4. As free-energy barriers, in ωB97M-V, 8 differences between them of over 0.2 eV (0.68 on average) were 29% off, and 100% had the right sign. So ωB97M-V missed our pass mark (tenfold, with differences under 50% off and 85% right in sign). No transition metal's rate was checked, nor the slowing at low pressure."], "members": [{"member": "NbBr3", "note": "In ωB97M-V at 300 °C the fastest is NbBr3 → NbBr2 + Br, which has only a ceiling. It's for single molecules, with no oligomer counted.", "ωB97M-V": -17.8, "PBE0-D3(BJ)": -18.6, "r²SCAN-D4": -19.3, "ωB97M(2)": -18.4, "CCSD(T)": -18.2}, {"member": "NbCl3", "note": "In ωB97M-V at 300 °C the fastest is NbCl3 → NbCl2 + Cl, which has only a ceiling. It's for single molecules, with no oligomer counted.", "ωB97M-V": -24.3, "PBE0-D3(BJ)": -24.1, "r²SCAN-D4": -24.9, "ωB97M(2)": -23.8, "CCSD(T)": -23.3}, {"member": "NbF3", "note": "In ωB97M-V at 300 °C the fastest is NbF3 → NbF2 + F, which has only a ceiling. It's for single molecules, with no oligomer counted. Its own record has doubts.", "ωB97M-V": -36.3, "PBE0-D3(BJ)": -35.1, "r²SCAN-D4": -36.5, "ωB97M(2)": -35.6, "CCSD(T)": -35.4}, {"member": "NbI3", "note": "In ωB97M-V at 300 °C the fastest is NbI3 → NbI2 + I, which has only a ceiling. It's for single molecules, with no oligomer counted.", "ωB97M-V": -11.3, "PBE0-D3(BJ)": -12.5, "r²SCAN-D4": -12.9, "ωB97M(2)": -12.6, "CCSD(T)": -12.5}], "agreement": {"margin": 0.5, "all methods": {"on_each_member's_sign": {"agree": 4, "disagree": 0}, "on_each_pair's_order": {"agree": 6, "disagree": 0}}, "PBE0-D3(BJ) against ωB97M-V": {"on_each_member's_sign": {"agree": 4, "disagree": 0}, "on_each_pair's_order": {"agree": 6, "disagree": 0}, "mean_difference": -0.15, "mean_absolute_difference_as_percent_of_the_mean_size": 3.8, "mean_absolute_difference_in_changes_between_members_as_percent_of_their_mean_size": 10.1}, "r²SCAN-D4 against ωB97M-V": {"on_each_member's_sign": {"agree": 4, "disagree": 0}, "on_each_pair's_order": {"agree": 6, "disagree": 0}, "mean_difference": -0.975, "mean_absolute_difference_as_percent_of_the_mean_size": 4.3, "mean_absolute_difference_in_changes_between_members_as_percent_of_their_mean_size": 6.3}, "ωB97M(2) against ωB97M-V": {"on_each_member's_sign": {"agree": 4, "disagree": 0}, "on_each_pair's_order": {"agree": 6, "disagree": 0}, "mean_difference": -0.175, "mean_absolute_difference_as_percent_of_the_mean_size": 3.5, "mean_absolute_difference_in_changes_between_members_as_percent_of_their_mean_size": 8.7}, "CCSD(T) against ωB97M-V": {"on_each_member's_sign": {"agree": 4, "disagree": 0}, "on_each_pair's_order": {"agree": 6, "disagree": 0}, "mean_difference": 0.075, "mean_absolute_difference_as_percent_of_the_mean_size": 3.9, "mean_absolute_difference_in_changes_between_members_as_percent_of_their_mean_size": 9.7}}}]}